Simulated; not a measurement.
{"formula": "Ag2ZrTeO6", "space_group": "R-3", "property": "Seebeck coefficient against doping and temperature", "of": {"carriers": "holes"}, "method": {"name": "Boltzmann equation at a constant relaxation time, on r²SCAN's bands with spin–orbit coupling", "program": "The DFT code and BoltzTraP2 26.3.1", "known_error": "In our only tests with gaps over 1 eV in r²SCAN, on three oxides and TiCoSb, whose gaps reach 2.2 eV, it fell short of all 14 measured coefficients, typically by a third."}, "notes": ["BoltzTraP2 interpolated the bands from 252 k-points that symmetry leaves distinct, and misses further points near the edges by about 1 meV.", "Each mass is that of one parabolic band with as many holes and the same conductivity or Seebeck coefficient.", "The values without an axis are for grains of all orientations side by side.", "While one sign of carrier conducts, the coefficient depends on how the relaxation time changes with energy, and not on its length. The second set of values has scattering in proportion to the density of states, which in doped crystals missed measurements by more, nearly always falling short, and sometimes had the wrong sign.", "Doping only moves the Fermi level in the static crystal's bands, which is crude at 10²¹ per cm³. Phonon drag and polarons are left out, and whether the crystal can be so doped or so heated isn't calculated.", "The remaining notes are on the crystal's structure and ground state.", "r²SCAN puts Cu's and Ag's filled d levels too high, so such a compound's gap is typically 0.8 to 1.5 eV too narrow, and can close."], "caution": "Some of these results are doubtful; see the notes after them.", "structure": {"cell": {"a": 5.553, "c": 13.817}, "sites": [["Ag", "6c", 0, 0, 0.2497], ["Zr", "3a", 0, 0, 0], ["Te", "3b", 0, 0, 0.5], ["O", "18f", 0.0159, 0.438, 0.2467]], "relaxed_in": "r²SCAN", "starting_structure": "a calculated one, made by putting other elements into a structure from the Materials Project or the Crystallography Open Database and relaxing it with the learned potential PET-OMat"}, "values": {"net_doping_per_cm3": [1e+18, 1e+19, 1e+20, 1e+21], "seebeck_coefficient_microvolt_per_K": {"300 K": [745, 547, 350, 163], "600 K": [832, 634, 436, 241], "900 K": [884, 686, 488, 291]}, "seebeck_coefficient_with_scattering_by_density_of_states_microvolt_per_K": {"300 K": [686, 487, 290, 99], "600 K": [776, 578, 380, 184], "900 K": [834, 636, 437, 241]}, "seebeck_coefficient_by_axis_microvolt_per_K": {"a": {"300 K": [743, 545, 348, 160], "600 K": [828, 630, 432, 236], "900 K": [876, 678, 480, 283]}, "c": {"300 K": [758, 559, 362, 176], "600 K": [853, 655, 457, 262], "900 K": [917, 719, 521, 326]}}, "conductivity_over_relaxation_time_1e18_per_ohm_m_s": {"300 K": [0.0077, 0.077, 0.76, 6.5], "600 K": [0.0038, 0.038, 0.38, 3.5], "900 K": [0.0025, 0.025, 0.24, 2.3]}, "conductivity_over_relaxation_time_by_axis_1e18_per_ohm_m_s": {"a": {"300 K": [0.01, 0.099, 0.98, 8.2], "600 K": [0.0048, 0.048, 0.48, 4.3], "900 K": [0.003, 0.03, 0.3, 2.8]}, "c": {"300 K": [0.0033, 0.033, 0.33, 2.9], "600 K": [0.0019, 0.018, 0.18, 1.7], "900 K": [0.0014, 0.014, 0.13, 1.3]}}, "fermi_level_below_the_valence_band_top_eV": {"300 K": [-0.17, -0.11, -0.05, 0.02], "600 K": [-0.41, -0.29, -0.17, -0.05], "900 K": [-0.67, -0.49, -0.31, -0.13]}, "conductivity_mass_in_electron_masses": {"300 K": [3.6, 3.6, 3.7, 4.4], "600 K": [7.4, 7.4, 7.5, 8.1], "900 K": [11, 11, 12, 12]}, "seebeck_mass_in_electron_masses": {"300 K": [7.0, 7.0, 7.0, 6.9], "600 K": [6.9, 6.9, 6.9, 6.8], "900 K": [6.9, 6.9, 6.9, 6.8]}, "highest_power_factor_over_relaxation_time_1e10_W_per_m_K2_s": {"300 K": 17, "600 K": 20, "900 K": 20}, "doping_at_that_power_factor_per_cm3": {"300 K": 8e+20, "600 K": 1e+21, "900 K": 1e+21}, "seebeck_coefficient_at_that_power_factor_microvolt_per_K": {"300 K": 180, "600 K": 241, "900 K": 291}, "gap_of_these_bands_eV": 2.24}, "ground_state": {"method": "r²SCAN", "program": "dft", "energy_above_hull_meV_per_atom": 2, "magnetic_order": "none"}, "notes_on_the_results": {"notes": ["The bands have a gap of 2.24 eV, against a gap of 2.28 eV without spin–orbit coupling.", "Within 0.3 eV of their top, the valence bands have maxima at the zone-boundary point k = (0.5, 0, 0.5) (3 valleys), at the zone-boundary point k = (0, 0.5, 1) (3 valleys, 0.14 eV lower), at a point near k = (0, 0, 0.82) (2 valleys, 0.18 eV lower) and at a point near k = (0.6, −0.44, 0.75) (6 valleys, 0.25 eV lower). Here k is in the reciprocal axes of the conventional cell. Valleys with a barrier of under 15 meV between them count as one.", "The highest power factor is sought among the dopings of 10¹⁷ to 10²¹ per cm³ that give the coefficient the carriers' own sign, and leave the Fermi level within 0.5 eV of the gap. At 600 and 900 K it is still rising at one of those limits."]}, "run_times": {"this_property": ["r²SCAN+SOC single point with band energies, 3 runs (10 atoms, 4×4×4 k-mesh): from 10 s (bands at 60 k-points) to 21 s (bands at 204 k-points) on 16 vCPUs (AMD EPYC), summing to 41 s.", "BoltzTraP2, band interpolation and Boltzmann transport (10 atoms, 10 bands, 252 irreducible k-points): 10 s on 4 vCPUs (AMD EPYC).", "BoltzTraP2, band interpolation and search for valleys (10 atoms, 10 bands, 252 irreducible k-points): 4 s on 4 vCPUs (AMD EPYC).", "Together these used 12 vCPU-minutes."]}}